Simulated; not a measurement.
{"formula": "PdCuAg14", "space_group": "Amm2", "property": "Bader charges", "method": {"name": "r²SCAN, with Bader's analysis of the density", "program": "our DFT code", "known_error": "In our tests on over 100 crystals, our DFT code's and VASP's mean charges of an element differed by 0.01 e in the median, and by about 0.3 e at most, in perchlorates, where our DFT code's match a calculation with all the electrons."}, "notes": ["A Bader charge is not an oxidation state: in a salt it's usually smaller, and in an alloy it also counts how the atoms share the space.", "Our own script averages the atoms' charges, and gives any maximum of the density on a bond between two like atoms of a non-metal or metalloid to those atoms.", "Electrons between the atoms, as in an electride, count as an atom's unless the density has a maximum there."], "values": {"mean_charges_e": {"Pd": -0.27, "Cu": 0.15, "Ag": 0.01}, "mean_basin_volumes_Å3": {"Pd": 17.7, "Cu": 13.6, "Ag": 17.0}}, "structure": {"cell": {"a": 9.386, "b": 5.739, "c": 9.978}, "sites": [["Pd", "2a", 0, 0, 0], ["Cu", "2a", 0, 0, 0.5002], ["Ag", "2b", 0.5, 0, 0.1678], ["Ag", "2b", 0.5, 0, 0.6671], ["Ag", "4c", 0.2455, 0, 0.336], ["Ag", "4c", 0.2497, 0, 0.8348], ["Ag", "4d", 0, 0.2495, 0.7517], ["Ag", "4e", 0.5, 0.249, 0.4183], ["Ag", "8f", 0.2433, 0.2484, 0.5829]], "relaxed_in": "r²SCAN", "starting_structure": "a calculated one from the Alexandria database"}, "ground_state": {"method": "r²SCAN", "program": "our DFT code", "energy_above_hull_meV_per_atom": 30, "magnetic_order": "none"}, "run_times": {"this_property": ["Our DFT code, r²SCAN single point with Bader charges (16 atoms, 864 k-points): 1.7 min on 16 vCPUs (Intel Xeon)."]}}